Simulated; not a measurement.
{"formula": "Co5B16", "space_group": "Pmma", "property": "plasma frequency and Fermi velocity", "method": {"name": "r²SCAN", "program": "The DFT code and BoltzTraP2 26.3.1", "known_error": "In our tests on 28 metals, its plasma frequencies missed the measured ones by 13% in the median and were mostly too high, most of all in the magnets Fe and FeSn, at 1.7 and 2.6 times the measured."}, "notes": ["BoltzTraP2 interpolated the bands from 864 irreducible k-points. The sums over the Fermi surface are at 300 K, without spin–orbit coupling. The plasma frequency is Drude's, unscreened. All electrons are taken to have one mean free path λ, which isn't calculated. Correlations that make electrons heavier are left out.", "The remaining notes are on the crystal's structure and ground state.", "r²SCAN puts the magnetic metals Cr, Fe and Co too low in energy beside many of their compounds, so one that has been made can seem unstable, most of all where that element is among its competing phases."], "values": {"plasma_frequency_eV": 2.39, "rms_fermi_velocity_1e5_m_per_s": 2.75, "resistivity_times_mean_free_path_1e-16_ohm_m2": 25.2, "lowest_plasma_frequency_eV": 2.15, "highest_plasma_frequency_eV": 2.52, "resistivity_times_mean_free_path_along_best_axis_1e-16_ohm_m2": 23.6, "resistivity_times_mean_free_path_along_worst_axis_1e-16_ohm_m2": 29.0}, "structure": {"cell": {"a": 18.946, "b": 2.92, "c": 5.426}, "sites": [["Co", "2a", 0, 0, 0], ["Co", "4i", 0.1539, 0, 0.4285], ["Co", "4j", 0.1834, 0.5, 0.0488], ["B", "2e", 0.25, 0, 0.2142], ["B", "2f", 0.25, 0.5, 0.3905], ["B", "4i", 0.0686, 0, 0.6945], ["B", "4i", 0.105, 0, 0.0169], ["B", "4i", 0.1619, 0, 0.7889], ["B", "4j", 0.009, 0.5, 0.7073], ["B", "4j", 0.0713, 0.5, 0.4933], ["B", "4j", 0.077, 0.5, 0.1778], ["B", "4j", 0.2026, 0.5, 0.668]], "relaxed_in": "r²SCAN", "starting_structure": "a calculated one from the Materials Project"}, "ground_state": {"method": "r²SCAN", "program": "dft", "energy_above_hull_meV_per_atom": 30, "magnetic_order": "none"}, "notes_on_the_results": {"notes": ["The plasma frequency is 2.52 eV along a, 2.50 along b and 2.15 along c, with a root mean square of 2.39.", "The resistivity times λ is 23.6 × 10⁻¹⁶ Ω m² along a, 23.8 along b and 29.0 along c, with a harmonic mean of 25.2."]}, "run_times": {"this_property": ["r²SCAN single point with band energies, 8 runs (42 atoms, 168 k-points): from 22 s (bands at 60 k-points) to 2.1 min (bands at 320 k-points) on 16 vCPUs, summing to 7.7 min.", "BoltzTraP2, band interpolation and Boltzmann transport, 4 runs (42 atoms): from 3 s (12 bands, 60 irreducible k-points) to 6 s (13 bands, 864 irreducible k-points) on 4 vCPUs (Intel Xeon), summing to 15 s.", "Together these used 2.1 vCPU-hours."]}}